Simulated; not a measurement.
{"formula": "RbGeON", "space_group": "Pca2_1", "property": "relaxed structure and formation energy", "method": {"name": "r²SCAN", "program": "dft", "known_error": "On compounds other than oxides and halides in our tests, it missed measured formation enthalpies by 0.06 eV per atom and volumes by 1.6% on average. Its competing phases and elements may have used any of our builds. Put on one zero, their energies agreed within 0.13 meV per atom in nine of ten, but about one magnetic run in fifty ended in another state."}, "notes": ["A learned potential took the relaxation's first steps, and DFT finished it. No distortion of lower symmetry was looked for, except any that an order of spins or orbitals brings, so the crystal may be unstable against one.", "The hull is built from a list of measured and predicted phases of these elements, in the same method. Most of those were relaxed by a learned potential and then loosely by DFT, which in a few left the potential's cell as it was.", "The formation energy is relative to bcc Rb, diamond Ge, O₂ molecules and N₂ molecules.", "Our list of phases has no other structure of this formula, so none was compared.", "One of its competing phases is an azide, and r²SCAN makes azides too stable beside N₂. In our tests without dispersion, 11 metal azides all came out below their measured formation enthalpies (Gray and Waddington, 1956, Proc. R. Soc. Lond. A 235, 106), by 0.5 to 1.1 eV for each N₃ group. So an azide can seem stable though the real one would release energy by giving off N₂.", "The gap in r²SCAN is typically 20 to 30% too narrow, by our tests."], "structure": {"cell": {"a": 5.851, "b": 8.343, "c": 5.311}, "sites": [["Rb", "4a", 0.0499, 0.1411, 0], ["Ge", "4a", 0.0966, 0.588, 0.0226], ["O", "4a", 0.0489, 0.7927, 0.9984], ["N", "4a", 0.1317, 0.5287, 0.3611]], "relaxed_in": "r²SCAN", "before_relaxation": {"source": "a guess, made by putting other elements into another crystal's structure, and relaxing or resizing it with learned potentials", "space_group": "Pca2_1", "cell": {"a": 5.838, "b": 8.345, "c": 5.312}, "sites": [["Rb", "4a", 0.0504, 0.1443, 0], ["Ge", "4a", 0.0969, 0.5883, 0.0201], ["O", "4a", 0.0506, 0.7931, 0.9975], ["N", "4a", 0.1315, 0.5281, 0.358]]}}, "values": {"formation_energy_eV_per_atom": -1.123, "energy_above_hull_meV_per_atom": 0, "cohesive_energy_eV_per_atom": 4.19, "band_gap_eV": 3.32, "gap_is_direct": false, "least_direct_gap_eV": 3.33, "density_g_per_cm3": 4.82, "volume_Å3_per_atom": 16.2, "magnetic_order": "none", "dimensions_of_bonding": 3, "is_polar": true, "nearest_neighbours_Å": {"Ge–O": 1.74, "Ge–N": 1.86, "Rb–O": 2.76}, "neighbours": {"Rb": "5 O at 2.76 to 2.98 Å and 1 N at 3.04 Å [2 more N at 3.79 to 3.80 Å]", "Ge": "1 O at 1.74 Å and 3 N (1 at 1.86, 1 at 1.87 and 1 at 1.88 Å) [GeON₃ tetrahedron, angles 105 to 112°]", "O": "1 Ge at 1.74 Å and 5 Rb at 2.76 to 2.98 Å", "N": "3 Ge (1 at 1.86, 1 at 1.87 and 1 at 1.88 Å) and 1 Rb at 3.04 Å"}, "shortest_distances_of_other_pairs_Å": {"Ge–Ge": 3.21, "Rb–Ge": 3.49, "Rb–Rb": 3.54}, "lowest_mixture_of_other_formulas": [{"formula": "Rb6Ge2O7", "space_group": "P2_1/c", "share_of_atoms": 0.536, "formation_energy_eV_per_atom": -1.837, "structure_is_from": "the Materials Project"}, {"formula": "Ge3N4", "space_group": "P6_3/m", "share_of_atoms": 0.365, "formation_energy_eV_per_atom": -0.164, "structure_is_from": "the Materials Project"}, {"formula": "RbN3", "space_group": "I4/mcm", "share_of_atoms": 0.055, "formation_energy_eV_per_atom": -0.183, "structure_is_from": "the Materials Project"}, {"formula": "RbGe", "space_group": "P-43n", "share_of_atoms": 0.044, "formation_energy_eV_per_atom": -0.277, "structure_is_from": "the Materials Project"}], "energy_above_that_mixture_meV_per_atom": -57}, "notes_on_the_results": {"notes": ["Through its 1 O and 3 N, Ge shares corners with 6 Ge (Ge–N–Ge 118 to 122°). That count leaves out Rb.", "The relaxed crystal is itself among the listed phases, one built by analogy with a form of KGeON.", "No moments survive from a start with parallel spins.", "The band gap is indirect, from a point near k = (0.08, 0, 0) to Γ. At their nearest, the two edges' k-points lie 0.08 Å⁻¹ apart. The least direct gap lies at Γ. Here k is in the reciprocal axes of the conventional cell."]}, "run_times": {"relaxation_and_ground_state": ["The learned potential PET-MAD, first guess at the structure, which DFT may not use (16 atoms): 12 s on 4 vCPUs (AMD EPYC).", "r²SCAN single point, 2 runs (16 atoms): 20 s (36 k-points, spin-polarised) and 20 s (150 k-points) on 4 vCPUs.", "r²SCAN relaxation (16 atoms, 36 k-points, 6 steps): 13 s on 4 vCPUs (AMD EPYC).", "r²SCAN single point with band energies (16 atoms, 36 k-points, bands at 70 k-points): 12 s on 16 vCPUs (AMD EPYC).", "r²SCAN single point with band energies, 2 runs (16 atoms, 36 k-points): 15 s (bands at 7 k-points) and 25 s (bands at 4 k-points) on 4 vCPUs.", "Together these used 10 vCPU-minutes."]}}